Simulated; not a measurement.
{"formula": "PdAu", "space_group": "P4/mmm", "property": "relaxed structure and formation energy", "method": {"name": "r²SCAN", "program": "dft", "known_error": "On alloys and other crystals with few anions or none in our tests, it missed measured formation enthalpies by 0.05 eV per atom and volumes by 1.5% on average. Its competing phases and elements may have used any of our builds. Put on one zero, their energies agreed within 0.13 meV per atom in nine of ten, but about one magnetic run in fifty ended in another state."}, "notes": ["A learned potential took the relaxation's first steps, and DFT finished it. No distortion of lower symmetry was looked for, except any that an order of spins or orbitals brings, so the crystal may be unstable against one.", "The values with spin–orbit coupling rest on a further run, with no atom moved. All the others leave it out.", "The hull is built from a list of measured and predicted phases of these elements, in the same method. Most of those were relaxed by a learned potential and then loosely by DFT, which in a few left the potential's cell as it was.", "In our tests the cohesive energies of 22 transition metals missed by 0.4 eV per atom on average, and a compound carries its elements' errors in proportion.", "The states at the Fermi level are averaged over about 0.1 eV.", "The formation energy is relative to fcc Pd (ferromagnetic in r²SCAN, unlike the real metal; the moments lower that metal by about 10 meV per Pd atom) and fcc Au."], "caution": "Some of these results are doubtful; see the notes after them.", "structure": {"cell": {"a": 2.842, "c": 4.002}, "sites": [["Pd", "1a", 0, 0, 0], ["Au", "1d", 0.5, 0.5, 0.5]], "relaxed_in": "r²SCAN", "before_relaxation": {"source": "a calculated one from the Alexandria database", "space_group": "P4/mmm", "cell": {"a": 2.844, "c": 4.11}, "sites": [["Pd", "1a", 0, 0, 0], ["Au", "1d", 0.5, 0.5, 0.5]]}}, "values": {"formation_energy_eV_per_atom": -0.095, "energy_above_hull_meV_per_atom": 16, "cohesive_energy_eV_per_atom": 3.86, "band_gap_eV": 0.0, "states_at_fermi_level_per_eV_per_atom": 0.48, "unenhanced_sommerfeld_coefficient_mJ_per_K2_per_mol_of_atoms": 1.13, "density_g_per_cm3": 15.59, "volume_Å3_per_atom": 16.16, "magnetic_order": "none", "formation_energy_with_spin_orbit_eV_per_atom": -0.105, "band_gap_with_spin_orbit_eV": 0.0, "states_at_fermi_level_with_spin_orbit_per_eV_per_atom": 0.53, "dimensions_of_bonding": 3, "is_polar": false, "nearest_neighbours_Å": {"Pd–Au": 2.84}, "neighbours": {"Pd": "8 Au at 2.84 Å and 4 Pd at 2.84 Å [cuboctahedron]", "Au": "8 Pd at 2.84 Å and 4 Au at 2.84 Å [cuboctahedron]"}, "lowest_mixture_of_other_formulas": [{"formula": "Pd5Au4", "space_group": "C2/m", "share_of_atoms": 0.562, "formation_energy_eV_per_atom": -0.093, "structure_is_from": "Alexandria"}, {"formula": "Pd3Au4", "space_group": "C2/m", "share_of_atoms": 0.438, "formation_energy_eV_per_atom": -0.109, "structure_is_from": "our own calculations"}], "energy_above_that_mixture_meV_per_atom": 5}, "notes_on_the_results": {"notes": ["The crystal lies 16 meV per atom above another structure of this formula, one from our own calculations in space group I4_1/amd. That structure has a formation energy of −0.111 eV per atom and 16.2 Å³ per atom, and is listed with 4 atoms in its primitive cell. On its own mesh of k-points, that structure's gap is zero in r²SCAN.", "No lower state came from starting with parallel spins. The first, coarse run had moments, which died in the relaxation."]}, "run_times": {"relaxation_and_ground_state": ["The learned potential PET-MAD, first guess at the structure, which DFT may not use (2 atoms): 15 s on 4 vCPUs (AMD EPYC).", "r²SCAN single point, 4 runs (2 atoms): from 8 s (256 k-points, spin-polarised) to 12 s (1,694 k-points, spin-polarised, light settings) on 4 vCPUs (Intel Xeon), summing to 38 s.", "r²SCAN relaxation, 3 runs (2 atoms): from 30 s (2,592 k-points, spin-polarised, 6 steps) to 37 s (2,592 k-points, spin-polarised, 7 steps) on 4 vCPUs (Intel Xeon), summing to 98 s.", "r²SCAN single point with band energies (2 atoms, 1,372 k-points, bands at 531 k-points): 12 s on 4 vCPUs (Intel Xeon).", "r²SCAN single point with density of states (2 atoms, 4,000 k-points): 18 s on 4 vCPUs (Intel Xeon).", "r²SCAN+SOC single point with density of states (2 atoms, 4,000 k-points): 14 s on 16 vCPUs (Intel Xeon).", "Together these used 16 vCPU-minutes."]}}